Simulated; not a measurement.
{"formula": "CsLuMgSe3", "space_group": "Cmcm", "property": "relaxed structure and formation energy", "method": {"name": "r²SCAN+rVV10", "program": "dft"}, "notes": ["A learned potential took the relaxation's first steps, and DFT finished it. No distortion of lower symmetry was looked for, except any that an order of spins or orbitals brings, so the crystal may be unstable against one.", "The hull is built from a list of measured and predicted phases of these elements, in the same method. Most of those were relaxed by a learned potential and then loosely by DFT, which in a few left the potential's cell as it was.", "A label such as Se1 counts that element's sites, in the structure's order.", "The formation energy is relative to bcc Cs, hcp Lu (ferromagnetic in r²SCAN+rVV10, unlike the real metal; the moments lower that metal by about 25 meV per Lu atom), hcp Mg and trigonal Se.", "Our list of phases has no other structure of this formula, so none was compared.", "The gap in r²SCAN+rVV10 is typically 20 to 30% too narrow, by our tests."], "structure": {"cell": {"a": 4.164, "b": 15.82, "c": 10.932}, "sites": [["Cs", "4c", 0, 0.2604, 0.25], ["Lu", "4a", 0, 0, 0], ["Mg", "4c", 0, 0.5408, 0.25], ["Se", "4c", 0, 0.9465, 0.25], ["Se", "8f", 0, 0.3828, 0.5484]], "relaxed_in": "r²SCAN+rVV10", "before_relaxation": {"source": "a calculated one, made by putting other elements into a structure from the Materials Project or the Crystallography Open Database and relaxing it with the learned potential PET-OMat", "space_group": "Cmcm", "cell": {"a": 4.241, "b": 16.187, "c": 11.048}, "sites": [["Cs", "4c", 0, 0.2576, 0.25], ["Lu", "4a", 0, 0, 0], ["Mg", "4c", 0, 0.5358, 0.25], ["Se", "4c", 0, 0.9441, 0.25], ["Se", "8f", 0, 0.3866, 0.5503]]}}, "values": {"formation_energy_eV_per_atom": -1.795, "energy_above_hull_meV_per_atom": 11, "cohesive_energy_eV_per_atom": 4.34, "band_gap_eV": 2.84, "gap_is_direct": false, "least_direct_gap_eV": 2.92, "density_g_per_cm3": 5.25, "volume_Å3_per_atom": 30.0, "magnetic_order": "none", "dimensions_of_bonding": 3, "is_polar": false, "nearest_neighbours_Å": {"Mg–Se": 2.51, "Lu–Se": 2.84, "Cs–Se": 3.61}, "neighbours": {"Cs": "8 Se (2 at 3.61, 4 at 3.78 and 2 at 3.79 Å)", "Lu": "6 Se (4 at 2.84 and 2 at 2.86 Å) [LuSe₆ octahedron, angles 86 to 94°]", "Mg": "4 Se (2 at 2.51 and 2 at 2.56 Å) [MgSe₄ tetrahedron, angles 106 to 123°]", "Se1": "2 Mg at 2.56 Å (109° apart), 2 Lu at 2.86 Å and 2 Cs at 3.61 Å", "Se2": "1 Mg at 2.51 Å, 2 Lu at 2.84 Å and 3 Cs (2 at 3.78 and 1 at 3.79 Å)"}, "shortest_distances_of_other_pairs_Å": {"Lu–Mg": 3.5}, "lowest_mixture_of_other_formulas": [{"formula": "CsLuSe2", "space_group": "P6_3/mmc", "share_of_atoms": 0.667, "formation_energy_eV_per_atom": -1.973, "structure_is_by_analogy": true}, {"formula": "MgSe", "space_group": "Fm-3m", "share_of_atoms": 0.333, "formation_energy_eV_per_atom": -1.473, "structure_is_from": "the Materials Project"}], "energy_above_that_mixture_meV_per_atom": 11}, "notes_on_the_results": {"notes": ["Through its 6 Se, Lu shares edges with 2 Lu and 4 Mg, and corners with 2 Lu (Lu–Se–Lu 146°). Through its 4 Se, Mg shares edges with 4 Lu, and corners with 2 Mg (Mg–Se–Mg 109°). That count leaves out Cs.", "No moments survive from a start with parallel spins.", "The band gap is indirect, from Γ to the zone-boundary point k = (0, 1, 0). The least direct gap lies at the zone-boundary point k = (0, 1, 0). Here k is in the reciprocal axes of the conventional cell."], "on_the_method": {"known_error": "On compounds with a large volume per atom in our tests, it missed measured formation enthalpies by 0.06 eV per atom and volumes by 1.7% on average. Its competing phases and elements may have used any of our builds. Put on one zero, their energies agreed within 0.13 meV per atom in nine of ten, but about one magnetic run in fifty ended in another state."}}, "run_times": {"relaxation_and_ground_state": ["The learned potential PET-MAD, first guess at the structure, which DFT may not use (12 atoms): 16 s on 4 vCPUs (Intel Xeon).", "r²SCAN+rVV10 single point, 2 runs (12 atoms): 14 s (48 k-points, spin-polarised) and 39 s (120 k-points) on 4 vCPUs.", "r²SCAN+rVV10 relaxation (12 atoms, 48 k-points, 5 steps): 17 s on 16 vCPUs (Intel Xeon).", "r²SCAN+rVV10 single point with band energies (12 atoms, 48 k-points, bands at 49 k-points): 13 s on 16 vCPUs (Intel Xeon).", "r²SCAN+rVV10 single point with band energies (12 atoms, 48 k-points, bands at 8 k-points): 26 s on 4 vCPUs (Intel Xeon).", "Together these used 14 vCPU-minutes."]}}